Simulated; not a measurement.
{"formula": "K2MnSn3O8", "space_group": "R3m", "property": "magnetocrystalline anisotropy and orbital moments", "method": {"name": "r²SCAN with spin–orbit coupling, in the projected form, by second variation", "program": "dft", "known_error": "On insulators with first-row d³ or high-spin d⁵ ions in our tests, it missed the measured anisotropy by up to 0.35 meV per magnetic atom. On eight of those in the DFT code, second variation missed by up to 0.13 meV, which was half of that crystal's measured value, and gave the wrong sign for one with a tiny anisotropy. r²SCAN has no unique form for spins that can tilt. On 60 random magnets with small cells, in the DFT code but with older PAW data and coarser k-meshes, the spin–orbit part in its multicollinear form, which we trust less, differed from the projected form's by a median of 21%, and had the other sign for 6. In the projected form, second variation came within 10% of self-consistent runs for 56 of the 58 of those that had both."}, "notes": ["These values belong to the calculated collinear order, which may well not be the real one, and another order would have others.", "The anisotropy is for 0 K, and includes the dipolar energy.", "An element's sites are numbered as they come in the structure.", "The remaining notes are on the crystal's structure and ground state.", "In our tests on oxides of divalent Mn or Ni, the gap in r²SCAN with a U was mostly too narrow, by up to 1.8 eV.", "r²SCAN+U can choose the wrong magnetic order, or give one to a crystal that really has none."], "values": {"anisotropy_constant_MJ_per_m3": 0.019, "anisotropy_energy_meV_per_magnetic_atom": 0.027, "easy_axis": "b", "hard_axis": "[1 0.50 0.41]", "direction_is_clear_of_the_known_error": false}, "structure": {"cell": {"a": 6.365, "c": 19.548}, "sites": [["K", "3a", 0, 0, 0], ["K", "3a", 0, 0, 0.3537], ["Mn", "3a", 0, 0, 0.5187], ["Sn", "9b", 0.1659, 0.8341, 0.8327], ["O", "3a", 0, 0, 0.2218], ["O", "3a", 0, 0, 0.7772], ["O", "9b", 0.16, 0.84, 0.1144], ["O", "9b", 0.1791, 0.8209, 0.5556]], "relaxed_in": "r²SCAN+U (U = 1.7 eV on Mn)", "starting_structure": "a calculated one from the Alexandria database"}, "ground_state": {"method": "r²SCAN+U", "program": "dft", "energy_above_hull_meV_per_atom": 29, "magnetic_order": "antiferromagnetic"}, "notes_on_the_results": {"notes": ["In the calculated order, spins are opposed in 2/3 of the Mn–Mn pairs at 6.37 Å and in 1/3 at 7.48 Å. The real crystal's pattern can be another.", "Spin–orbit coupling is added to the collinear state by second variation. In r²SCAN the spin moments within atomic spheres are Mn ±4.14, O4 ±0.04 μB. This calculation leaves out the U, so its moments and gap differ from the ground state's. Without spin–orbit coupling, and on a rough k-mesh, the gap is about 0.8 eV.", "The easiest direction comes out as b. Spins along [1 0.50 −0.19] cost 0.0269 meV per magnetic atom more, and along [1 0.50 0.41], the hardest, 0.0376. The barrier between the first two is K = 0.0189 MJ/m³. K is less than semilocal functionals usually miss by in an insulator, so which direction is easier isn't settled. The order has less symmetry than the crystal, and this is for the domain whose spins are reversed by the shortest step along [110] and kept by that along b.", "In meV per magnetic atom, the energy along [1 0.50 −0.19] less that along b is made of +0.0081 from spin–orbit coupling in second variation and +0.0189 from the dipolar fields between the atoms (without a sample's shape). Half the change in each element's spin–orbit energy is K +0.0000, Mn +0.0067, Sn +0.0024, O −0.0006. That splits what two elements cause together equally between them, and would add up to the first part if second order were exact.", "Orbital moments projected on orthogonalised (Löwdin) atomic orbitals are all under 0.002 μB.", "The dipolar part is summed over the spin density of the run without spin–orbit coupling. It leaves out each atom's field on itself, taking an atom to be all the points that lie nearest to it. With touching spheres as the atoms, it would be +0.0138 meV per magnetic atom, in place of +0.0189.", "In its projected form, r²SCAN sees the spin density only along the direction that is being tested, so a tilt of the spins away from that direction has no exchange field.", "The finest k-mesh has 288 points, with a smearing of 0.05 eV. The directions are compared by their free energies at that smearing. The PAW data and the cutoff, of 594 eV, are the defaults of the DFT code."]}, "run_times": {"this_property": ["r²SCAN single point, 2 runs (28 atoms, spin-polarised): 26 s (24 k-points) and 28 s (36 k-points) on 8 vCPUs (Intel Xeon).", "NumPy and SciPy, dipolar sum over the spin density: 15 s on 8 vCPUs (Intel Xeon).", "r²SCAN single point with force-theorem magnetic anisotropy, continued from the converged state, 2 runs (28 atoms, 36 k-points, spin-polarised): 92 s and 6.0 min (288-point k-mesh for the non-self-consistent bands) on 8 vCPUs (Intel Xeon).", "Together these used 70 vCPU-minutes."]}}